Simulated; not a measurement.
{"formula": "Sr2LaSbO6", "space_group": "R-3", "property": "band gap", "method": {"name": "HSE06, without phonons or spin–orbit coupling, but for the values that name the coupling", "program": "dft"}, "notes": ["The change that spin–orbit coupling makes to the gap is from HSE06 made self-consistent with it.", "Coordinates of k are in the reciprocal axes of the conventional cell."], "caution": "The crystal's structure or ground state is in some doubt; see the notes after the results.", "values": {"band_gap_eV": 5.57, "gap_type": "indirect", "valence_top_at": "zone-boundary point k = (0.5, 0, 0.5)", "conduction_bottom_at": "Γ", "least_direct_gap_eV": 5.88, "least_direct_gap_at": "Γ", "band_gap_with_spin_orbit_eV": 5.55, "least_direct_gap_with_spin_orbit_eV": 5.89}, "structure": {"cell": {"a": 6.062, "c": 14.357}, "sites": [["Sr", "6c", 0, 0, 0.2623], ["La", "3a", 0, 0, 0], ["Sb", "3b", 0, 0, 0.5], ["O", "18f", 0.0404, 0.433, 0.2475]], "relaxed_in": "r²SCAN", "starting_structure": "a calculated one from the Open Quantum Materials Database"}, "ground_state": {"method": "r²SCAN", "program": "dft", "energy_above_hull_meV_per_atom": 12, "band_gap_eV": 4.64, "band_gap_with_spin_orbit_eV": 4.63, "magnetic_order": "none"}, "notes_on_the_results": {"notes": ["The remaining notes are on the crystal's structure and ground state.", "The crystal lies 12 meV per atom above another structure of this formula, one from the Materials Project in space group P2_1/c."], "on_the_method": {"known_error": "In our tests on crystals other than halides to which it gave 4 to 6 eV, HSE06 missed 14 measured band gaps by 0.4 eV on average, nearly always too narrow, and 28 edges of absorption by as much, either way."}}, "run_times": {"this_property": ["HSE06 single point with band energies, 2 runs (10 atoms): 11 s (50 k-points, bands at 3 k-points) and 11 s (3×3×3 k-mesh, bands at 1 k-point) on 16 vCPUs (AMD EPYC).", "HSE06+SOC single point with band energies (10 atoms, 3×3×3 k-mesh, bands at 1 k-point): 47 s on 16 vCPUs (AMD EPYC).", "Together these used 18 vCPU-minutes."]}}